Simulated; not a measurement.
{"formula": "LaBO3", "space_group": "P-1", "property": "orbital make-up of the electronic states", "method": {"name": "r²SCAN, with Löwdin's projections of the states", "program": "our DFT code", "known_error": "In our tests on 61 crystals, our DFT code and VASP agreed within 0.05 eV on a centre and 1 point on a share nine times in ten, but another choice of orbitals often changes a share by 10 to 60% of itself, and typically moves a centre by 0.1 eV, or by 0.3 for an early metal's d and 0.7 for a metal's p."}, "notes": ["Our DFT code projects the states on free atoms' orbitals, made orthogonal by Löwdin's method, and our own script averages over energy, so counts and shares are approximate.", "A shell's centre is the mean energy of the middle 80% of its filled states, over all its element's atoms, and its marks are the means around their 10% and 90% points. Its count includes its share of the bonds, so a formally empty shell has one too.", "What a shell has below the lowest energy that is counted, as in the 2s bands of N, O and F, is left out, so its count can be short.", "Energies are from the valence-band top, and states are counted down to −12 eV. A shell may have gaps between its marks, so its centre is a mean and needn't be a level. Weight in a distant band can pull a mark far out, and the centre too.", "The shares of the highest filled and the lowest empty state are means over any states that are degenerate with them. Those within 0.3 eV can differ, since a flatter band nearby can outweigh that state.", "The rest of the states lies in shells that aren't named, such as most elements' outer s, or in no orbital, as between the atoms. Most metals' empty p shells aren't projected on, so their neighbours' counts and shares take in part of that weight.", "The d shell of La is wide enough to take in part of the neighbours' states, so its weight in the filled states can be too high.", "The f shell of La is empty in the free atom, so its count is mixed in from other states, and its weight in the filled states depends much on the projection.", "r²SCAN puts the empty f levels of La too low, so their share of the lowest empty states can be too high.", "The remaining notes are on the crystal's structure and ground state.", "The gap in r²SCAN is typically 20 to 30% too narrow, by our tests."], "values": {"filled_shells": {"La 5d": {"electrons_per_atom": 1.1, "centre_eV": -2.75, "lower_mark_eV": -5.1, "upper_mark_eV": -0.8}, "La 4f": {"electrons_per_atom": 0.2, "centre_eV": -1.69, "lower_mark_eV": -4.5, "upper_mark_eV": -0.3}, "B 2p": {"electrons_per_atom": 1.0, "centre_eV": -3.9, "lower_mark_eV": -4.6, "upper_mark_eV": -3.0}, "O 2p": {"electrons_per_atom": 4.8, "centre_eV": -2.25, "lower_mark_eV": -4.9, "upper_mark_eV": -0.5}}, "shares_within_0.3_eV_of_the_valence_band_top_percent": {"O 2p": 92, "La 5d": 3, "La 4f": 2, "the rest": 2}, "shares_within_0.3_eV_of_the_conduction_band_bottom_percent": {"La 4f": 89, "La 5d": 7, "B 2p": 1, "O 2p": 1, "the rest": 2}, "shares_of_the_highest_filled_state_percent": {"O 2p": 94, "La 4f": 3, "La 5d": 2, "the rest": 2}, "shares_of_the_lowest_empty_state_percent": {"La 4f": 77, "La 5d": 9, "B 2p": 6, "O 2p": 2, "the rest": 6}}, "structure": {"cell": {"a": 6.488, "b": 6.656, "c": 6.654, "alpha": 95.72, "beta": 104.7, "gamma": 106.53}, "sites": [["La", "2i", 0.0565, 0.2005, 0.2843], ["La", "2i", 0.4522, 0.7418, 0.1713], ["B", "2i", -0.0135, 0.2654, 0.77], ["B", "2i", 0.486, 0.7538, 0.7235], ["O", "2i", 0.07, 0.5554, 0.2553], ["O", "2i", 0.1167, 0.8686, 0.1109], ["O", "2i", 0.1241, 0.1961, 0.672], ["O", "2i", 0.3523, 0.8575, 0.7899], ["O", "2i", 0.4127, 0.3589, 0.1394], ["O", "2i", 0.4522, 0.2233, 0.4558]], "relaxed_in": "r²SCAN", "starting_structure": "a calculated one from the Open Quantum Materials Database"}, "ground_state": {"method": "r²SCAN", "program": "our DFT code", "energy_above_hull_meV_per_atom": 19, "magnetic_order": "none"}, "notes_on_the_results": {"notes": ["The remaining notes are on the crystal's structure and ground state.", "The crystal lies 19 meV per atom above another structure of this formula, a measured one (COD 2208746) in space group Pnma."]}, "run_times": {"this_property": ["Our DFT code, r²SCAN single point with density of states (20 atoms, 80 k-points, 810-point k-mesh for the density of states): 68 s on 16 vCPUs (AMD EPYC)."]}}